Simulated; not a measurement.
{"formula": "SbO2F", "space_group": "Cc", "property": "Raman spectrum", "method": {"name": "harmonic modes at Γ, from force constants, Born charges and Raman tensors by perturbation theory in r²SCAN, with Placzek's formula for a powder's areas at 532 nm and 300 K, off resonance", "program": "The DFT code, with our own scripts for the modes, their symmetries and their areas", "known_error": "In our tests on 40 insulators, half of 110 measured Raman lines were met within 1.4%, and nine in ten within 7%; the line of largest area was the one that is measured strongest in 8 of 10 crystals (whose spectra we took from memory), and no efficiency was set against a measured one."}, "notes": ["Strongest means of largest area. Widths aren't calculated, and a narrow line may stand taller.", "Only a few kinds of bond are examined in naming a mode's motion, so it may also stretch others.", "Stability away from Γ wasn't calculated.", "The values leave out spin–orbit coupling.", "The remaining notes are on the crystal's structure and ground state.", "The gap in r²SCAN is typically 20 to 30% too narrow, by our tests."], "caution": "Some of these results are doubtful; see the notes after them.", "structure": {"cell": {"a": 8.618, "b": 5.17, "c": 5.468, "beta": 124.58}, "sites": [["Sb", "4a", 0, 0.2185, 0], ["O", "4a", 0.0665, 0.0781, 0.7489], ["O", "4a", 0.2403, 0.3804, 0.2622], ["F", "4a", 0.4315, 0.0559, 0.7495]], "relaxed_in": "r²SCAN", "starting_structure": "a calculated one from the Materials Project"}, "values": {"lines_allowed_by_symmetry": 21, "strongest_line_cm-1": 276, "strongest_line_percent_of_area": 42, "strongest_line_efficiency_1e-9_per_cm_per_sr": 220, "total_efficiency_1e-9_per_cm_per_sr": 520, "lines": [{"frequency_cm-1": 169, "symmetry": "A′", "area_percent_of_strongest": 1, "kinetic_energy_and_motion": "O 56%, F 31%"}, {"frequency_cm-1": 187, "symmetry": "A″", "area_percent_of_strongest": 3, "kinetic_energy_and_motion": "O 64%, F 19%, Sb 18%"}, {"frequency_cm-1": 196, "symmetry": "A′", "area_percent_of_strongest": 3, "kinetic_energy_and_motion": "F 47%, O 40%"}, {"frequency_cm-1": 198, "symmetry": "A″", "area_percent_of_strongest": 3, "kinetic_energy_and_motion": "O 41%, Sb 33%, F 26%"}, {"frequency_cm-1": 208, "symmetry": "A″", "area_percent_of_strongest": 2, "kinetic_energy_and_motion": "F 57%, O 27%, Sb 16%"}, {"frequency_cm-1": 211, "symmetry": "A′", "area_percent_of_strongest": 2, "kinetic_energy_and_motion": "O 42%, F 29%, Sb 29%"}, {"frequency_cm-1": 240, "symmetry": "A′", "area_percent_of_strongest": 8, "kinetic_energy_and_motion": "Sb 42%, O 36%, F 22%"}, {"frequency_cm-1": 258, "symmetry": "A″", "area_percent_of_strongest": 2, "kinetic_energy_and_motion": "Sb 47%, F 33%, O 20%"}, {"frequency_cm-1": 276, "symmetry": "A′", "area_percent_of_strongest": 100, "kinetic_energy_and_motion": "F 51%, O 29%, Sb 20%"}, {"frequency_cm-1": 319, "symmetry": "A″", "area_percent_of_strongest": 4, "kinetic_energy_and_motion": "F 53%, Sb 26%, O 21%"}, {"frequency_cm-1": 342, "symmetry": "A′", "area_percent_of_strongest": 36, "kinetic_energy_and_motion": "F 70%, O 26%"}, {"frequency_cm-1": 351, "symmetry": "A″", "area_percent_of_strongest": 4, "kinetic_energy_and_motion": "F 44%, O 33%, Sb 24%"}, {"frequency_cm-1": 363, "symmetry": "A″", "area_percent_of_strongest": 6, "kinetic_energy_and_motion": "O 43%, F 41%, Sb 16%"}, {"frequency_cm-1": 398, "symmetry": "A′", "area_percent_of_strongest": 58, "kinetic_energy_and_motion": "O 64%, F 20%, Sb 16%"}, {"frequency_cm-1": 452, "symmetry": "A′", "area_percent_of_strongest": 3, "kinetic_energy_and_motion": "O 84%"}, {"frequency_cm-1": 456, "symmetry": "A″", "area_percent_of_strongest": 2, "kinetic_energy_and_motion": "O 76%, Sb 20%"}, {"frequency_cm-1": 459, "symmetry": "A″", "area_percent_of_strongest": 2, "kinetic_energy_and_motion": "O 65%, Sb 26%"}, {"frequency_cm-1": 733, "symmetry": "A″", "area_percent_of_strongest": "<1", "kinetic_energy_and_motion": "O 94%; stretches Sb–O"}, {"frequency_cm-1": 795, "symmetry": "A′", "area_percent_of_strongest": "<1", "kinetic_energy_and_motion": "O 94%; stretches Sb–O"}, {"frequency_cm-1": 825, "symmetry": "A′", "area_percent_of_strongest": "<1", "kinetic_energy_and_motion": "O 91%; stretches Sb–O"}, {"frequency_cm-1": 894, "symmetry": "A″", "area_percent_of_strongest": "<1", "kinetic_energy_and_motion": "O 98%; stretches Sb–O"}], "optical_modes_by_where_symmetry_allows_them": {"Raman and infrared": "10A′ + 11A″"}, "mean_electronic_permittivity": 3.59}, "ground_state": {"method": "r²SCAN", "program": "dft", "energy_above_hull_meV_per_atom": 24, "magnetic_order": "none"}, "notes_on_the_results": {"notes": ["In the vibration at 276 cm⁻¹, with the largest move of an atom taken as 0.1 Å, the first-order changes of length include 0.00 to +0.02 Å for Sb–O (1.91 to 1.92 Å long) and +0.02 to +0.07 Å for Sb–F (2.09 to 2.12 Å long, and changing most at 2.12).", "For the three strongest lines, the sites with at least 15% of the kinetic energy are: F (51%) and Sb (20%) in the A′ line at 276 cm⁻¹; O2 (33%), O1 (31%), F (20%) and Sb (16%) in the A′ line at 398 cm⁻¹; F (70%) and O2 (15%) in the A′ line at 342 cm⁻¹. An element's sites are numbered in the structure's order.", "With a least direct gap of only 2.25 eV in r²SCAN, the Raman strengths are rough, and in our test a gap of 1.2 eV gave ZnO the wrong strongest line. They grow fast as a gap narrows, so any error in the gap shows in them, and a laser of 2.33 eV that is near the real gap, or above it, gives other strengths, by resonance.", "Polar modes are given at their transverse frequencies, with only the Raman area that is scattered within about 15 cm⁻¹ of those. Their longitudinal and oblique waves scatter at other frequencies, up to 919 cm⁻¹, and are left out of the lines, the total and the shares.", "The remaining notes are on the crystal's structure and ground state.", "The crystal lies 24 meV per atom above another structure of this formula, one from our own calculations in space group P2_1/c, whose strongest bonds, judged by their lengths, form layers."]}, "run_times": {"this_property": ["r²SCAN DFPT Γ-point phonons, permittivity and Born charges with their ground state (8 atoms, 144 k-points, further k-points of its own for the field's response): 36 s on 16 vCPUs (Intel Xeon).", "r²SCAN DFPT Raman tensors and χ⁽²⁾ with their ground state (8 atoms, 5×5×5 k-mesh, further k-points of its own for the field's response): 2.0 min on 16 vCPUs (Intel Xeon).", "Together these used 42 vCPU-minutes."]}}